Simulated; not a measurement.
{"formula": "RbGdMgTe3", "space_group": "Cmcm", "property": "effective masses", "method": {"name": "r²SCAN+rVV10 without spin–orbit coupling or phonons, as the bare bands' conductivity masses, averaged over each edge's carriers at 300 K", "program": "The DFT code and BoltzTraP2 26.3.1"}, "notes": ["A carrier's mass is the harmonic mean over directions.", "The distance to the next band is the least at one k-point, among the states within 0.1 eV of the edge.", "Spin–orbit coupling on its heavy atoms can change the masses markedly.", "The moments are held in their order, which a real crystal may have lost at 300 K. Another order, even of nearly the same energy, can halve or double a heavy mass.", "Values are capped at 50 mₑ. A heavier mass is only rough, and the interpolation's noise can make it far too light.", "The remaining notes are on the crystal's structure and ground state.", "The gap in r²SCAN+rVV10 is typically 20 to 30% too narrow, by our tests.", "With spin–orbit coupling a gap in r²SCAN+rVV10 is usually too narrow, so it needn't be nearer the real one than the gap without.", "r²SCAN+rVV10 can choose the wrong magnetic order, or give one to a crystal that really has none."], "caution": "Some of these results are doubtful; see the notes after them.", "structure": {"cell": {"a": 4.521, "b": 15.958, "c": 11.864}, "sites": [["Rb", "4c", 0, 0.2528, 0.25], ["Gd", "4a", 0, 0, 0], ["Mg", "4c", 0, 0.5374, 0.25], ["Te", "4c", 0, 0.9329, 0.25], ["Te", "8f", 0, 0.3706, 0.5542]], "relaxed_in": "r²SCAN+rVV10", "starting_structure": "a calculated one, made by putting other elements into a structure from the Materials Project or the Crystallography Open Database and relaxing it with the learned potential PET-OMat"}, "values": {"electron_mass_mₑ": 25, "electron_masses_by_direction_mₑ": {"along c": 14, "along a": 24, "along b": "over 50"}, "electron_density_of_states_mass_mₑ": 19, "effective_density_of_conduction_states_at_300_K_per_cm3": 2e+21, "distance_to_the_next_conduction_band_of_its_spin_eV": 0.0, "hole_mass_mₑ": 0.68, "hole_masses_by_direction_mₑ": {"along a": 0.29, "along b": 1.9, "along c": 2.3}, "hole_density_of_states_mass_mₑ": 1.1, "effective_density_of_valence_states_at_300_K_per_cm3": 2.8e+19, "distance_to_the_next_valence_band_of_its_spin_eV": 0.0}, "ground_state": {"method": "r²SCAN+rVV10", "program": "dft", "energy_above_hull_meV_per_atom": 9, "magnetic_order": "antiferromagnetic"}, "notes_on_the_results": {"notes": ["Electrons: 13.7 mₑ along c, 24.1 along a and 300 along b, with a harmonic mean of 25.5. Their density-of-states mass, with all bands and valleys, is 18.7 mₑ. Two bands of one spin meet at the edge, to within 5 meV.", "The conduction bottom is probably gadolinium's empty 4f level, as it chiefly was in 161 of the 162 similar crystals with such heavy electrons whose edges we analysed. The electrons' masses then depend strongly on where that level falls, and in one repeat a second code's was nearly three times as heavy.", "The magnetic cell is twice as large as the crystal's primitive cell. That folds the bands, so the next band can be the same one, brought from another wavevector.", "The remaining notes are on the crystal's structure and ground state.", "The ground state's band edges weren't searched for again with spin–orbit coupling, so its gap with that may be too wide."], "on_the_method": {"known_error": "We have no test on magnets or on bands as narrow as its electrons', whose masses depend strongly on the functional, and whose real carriers often hop as small polarons."}}, "run_times": {"this_property": ["r²SCAN+rVV10 single point with band energies, 6 runs (24 atoms, 48 k-points, spin-polarised): from 50 s (bands at 26 k-points) to 7.7 min (bands at 320 k-points) on 16 vCPUs, summing to 21 min.", "BoltzTraP2, band interpolation and Boltzmann transport (24 atoms, 44 bands, 702 irreducible k-points): 24 s on 4 vCPUs (AMD EPYC).", "Together these used 5.5 vCPU-hours."]}}